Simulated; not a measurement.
{"formula": "PtCrSe4", "space_group": "C2/m", "property": "altermagnetism and spin splitting", "method": {"name": "r²SCAN+rVV10", "program": "dft", "known_error": "Its classing of a given order agreed with a second analysis for all 137 antiferromagnets in our tests, so it is as sure as the calculated order and structure."}, "notes": ["The values leave out spin–orbit coupling.", "The remaining notes are on the crystal's structure and ground state.", "Without a U, r²SCAN+rVV10 can turn an insulating sulfide or selenide with moments into a metal, as r²SCAN did GaV₄S₈ in our tests, though most such metals had no gap in HSE06 either.", "r²SCAN+rVV10 can give a metal moments that are too large, or that the real one lacks, and can choose the wrong order."], "structure": {"cell": {"a": 12.331, "b": 3.689, "c": 6.313, "beta": 120.63}, "sites": [["Pt", "2a", 0, 0, 0], ["Cr", "2d", 0, 0.5, 0.5], ["Se", "4i", 0.1271, 0, 0.4636], ["Se", "4i", 0.3733, 0, 0.0377]], "relaxed_in": "r²SCAN+rVV10", "starting_structure": "a calculated one from the Alexandria database"}, "values": {"is_altermagnet": false, "largest_spin_moment_within_a_sphere_μB": 2.77}, "ground_state": {"method": "r²SCAN+rVV10", "program": "dft", "energy_above_hull_meV_per_atom": 37, "magnetic_order": "antiferromagnetic"}, "notes_on_the_results": {"notes": ["In the calculated order, spins are parallel out to 3.69 Å, and opposed in all of the Cr–Cr pairs at 6.31 Å and in none at 6.44 Å. The real crystal's pattern can be another.", "It isn't an altermagnet, since a translation takes one spin's atoms to the other's, which makes the two spins' bands the same at every k-point. None of the orders that were searched is one."]}}